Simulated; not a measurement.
{"formula": "Mg7NiSi4O16", "space_group": "P-1", "property": "phonon spectrum", "method": {"name": "harmonic phonons by finite displacements in r²SCAN+U", "program": "The DFT code for the forces and phonopy 4.13 for the interpolation, with our own scripts for the force constants and sums", "known_error": "In our tests of r²SCAN on magnetic insulators, mostly with a U, the highest optical frequency at Γ, without any longitudinal shift, was typically 1% from the measured one and at worst 35% (17 crystals), and the entropy, which lacks the spins' part, up to 22% too low (4)."}, "notes": ["The force constants are from frozen waves at 8 distinct wavevectors, on a superlattice that is at least 9 Å across.", "The LO–TO splitting is from Born charges and ε∞ found by perturbation theory with PBEsol+U, on the crystal as relaxed in PBEsol+U, with a U of 6.2 eV on Ni, so the longitudinal modes and the highest frequency are less sure than the rest.", "The optical frequencies at Γ are without the shift of the longitudinal modes.", "On a superlattice under 10 Å across the displacements may be off by 5% or more, since it has few of the long waves on which they rest.", "The sums over the modes are given whether or not the crystal survives to each temperature, and leave out anharmonicity, thermal expansion and the spins' part.", "An instability between the calculated wavevectors could be missed, as could a weak one to a uniform strain.", "The Debye temperature is that of a Debye spectrum with the same mean frequency, and can lie far from the usual one, which rests on the sound waves.", "The dispersion's lines are in the reciprocal axes of the conventional cell, and run from Γ up to the wave that doubles the primitive cell. A point with * is interpolated, which is least sure for the lowest branches, and can make a real mode imaginary. At ζ = 0 the longitudinal modes have their shift for that direction. On a superlattice under 10 Å across, a low mode with * can be off by half or more, as one was in our test of HfVGe.", "Wavevectors q are in the reciprocal axes of the conventional cell.", "The remaining notes are on the crystal's structure and ground state.", "In our tests on oxides of divalent Mn or Ni, the gap in r²SCAN with a U was mostly too narrow, by up to 1.8 eV.", "r²SCAN+U can choose the wrong magnetic order, or give one to a crystal that really has none."], "caution": "The crystal's structure or ground state is in some doubt; see the notes after the results.", "structure": {"cell": {"a": 4.75, "b": 5.962, "c": 10.192, "alpha": 89.88, "beta": 89.9, "gamma": 90.03}, "sites": [["Mg", "1a", 0, 0, 0], ["Mg", "1c", 0, 0.5, 0], ["Mg", "1f", 0.5, 0, 0.5], ["Mg", "2i", 0.0095, 0.7509, 0.7236], ["Mg", "2i", 0.4904, 0.7487, 0.2235], ["Ni", "1h", 0.5, 0.5, 0.5], ["Si", "2i", 0.0746, 0.2513, 0.5936], ["Si", "2i", 0.4256, 0.2497, 0.0937], ["O", "2i", 0.2202, 0.2504, 0.4458], ["O", "2i", 0.2236, 0.0334, 0.6626], ["O", "2i", 0.2236, 0.4686, 0.6634], ["O", "2i", 0.2344, 0.7502, 0.9084], ["O", "2i", 0.266, 0.7512, 0.4073], ["O", "2i", 0.2754, 0.4671, 0.1627], ["O", "2i", 0.2758, 0.0318, 0.1629], ["O", "2i", 0.2784, 0.2502, 0.9464]], "relaxed_in": "r²SCAN+U (U = 2.4 eV on Ni)", "starting_structure": "a guess, made by putting other elements into another crystal's structure, and relaxing or resizing it with learned potentials"}, "values": {"has_imaginary_modes": false, "highest_frequency_cm-1": 1064, "optical_frequencies_at_gamma_cm-1": [100, 137, 170, 177, 186, 193, 193, 201, 220, 223, 228, 247, 254, 256, 269, 272, 276, 280, 289, 292, 294, 307, 311, 312, 320, 322, 328, 330, 337, 346, 349, 356, 358, 367, 373, 379, 384, 385, 386, 403, 411, 416, 416, 425, 427, 438, 445, 445, 472, 472, 480, 490, 495, 508, 511, 525, 531, 542, 578, 579, 589, 589, 603, 620, 627, 825, 834, 836, 837, 858, 866, 873, 877, 885, 910, 922, 952, 962, 970, 975, 983], "highest_longitudinal_frequency_at_gamma_cm-1": 1064, "frequencies_at_zone_boundary_cm-1": {"q = (0, 0, 1/2)": [67, 70, 77, 82, 116, 126, 174, 179, 193, 203, 209, 229, 231, 240, 240, 256, 262, 265, 267, 271, 276, 278, 296, 296, 305, 314, 321, 323, 326, 327, 328, 333, 348, 349, 352, 366, 374, 378, 381, 388, 391, 393, 406, 424, 424, 426, 432, 432, 435, 437, 459, 473, 480, 483, 490, 501, 509, 510, 533, 538, 575, 575, 580, 588, 591, 604, 623, 623, 830, 831, 836, 839, 862, 862, 880, 880, 916, 917, 947, 962, 963, 967, 980, 988], "q = (0, 1/2, 0)": [124, 132, 134, 142, 155, 163, 173, 178, 185, 207, 210, 216, 233, 239, 251, 254, 260, 260, 267, 279, 280, 283, 291, 297, 305, 307, 309, 315, 322, 331, 337, 344, 349, 352, 356, 365, 367, 375, 381, 383, 386, 388, 392, 393, 394, 436, 436, 442, 443, 453, 454, 455, 468, 472, 481, 484, 514, 521, 540, 541, 574, 581, 589, 589, 596, 607, 616, 616, 831, 831, 839, 840, 855, 855, 857, 858, 949, 955, 957, 958, 964, 969, 980, 983], "q = (0, 1/2, 1/2)": [127, 138, 142, 142, 143, 160, 161, 162, 188, 216, 218, 221, 235, 248, 252, 253, 255, 260, 269, 273, 286, 288, 290, 290, 297, 304, 310, 314, 319, 332, 333, 339, 352, 359, 367, 369, 371, 375, 378, 380, 380, 388, 391, 393, 394, 435, 439, 443, 444, 452, 454, 454, 472, 479, 480, 480, 521, 528, 532, 532, 573, 579, 587, 588, 598, 608, 616, 616, 835, 835, 836, 836, 856, 856, 857, 858, 950, 954, 957, 958, 964, 973, 977, 978], "q = (1/2, 0, 0)": [140, 153, 156, 160, 163, 170, 170, 177, 182, 189, 192, 199, 201, 215, 235, 261, 265, 267, 278, 284, 290, 294, 296, 297, 299, 303, 304, 308, 311, 315, 315, 320, 331, 335, 349, 358, 360, 365, 367, 371, 371, 374, 381, 387, 394, 430, 440, 452, 454, 466, 478, 479, 483, 488, 503, 505, 516, 520, 526, 528, 537, 556, 565, 577, 590, 593, 622, 638, 836, 837, 847, 848, 866, 868, 889, 890, 891, 895, 901, 903, 987, 1005, 1044, 1051], "q = (1/2, 0, 1/2)": [140, 154, 161, 164, 167, 169, 170, 172, 187, 188, 188, 197, 206, 212, 243, 269, 274, 274, 275, 279, 280, 287, 289, 292, 295, 299, 301, 303, 309, 315, 320, 329, 345, 346, 348, 352, 354, 367, 368, 370, 371, 375, 376, 377, 394, 430, 444, 449, 460, 471, 473, 479, 489, 495, 499, 501, 515, 516, 526, 528, 536, 556, 565, 577, 593, 597, 618, 635, 841, 842, 842, 844, 872, 874, 882, 889, 890, 891, 901, 903, 988, 1005, 1042, 1050], "q = (1/2, 1/2, 1/2)": [151, 167, 170, 172, 192, 199, 204, 212, 218, 221, 223, 224, 224, 233, 234, 237, 245, 258, 261, 262, 265, 277, 278, 283, 287, 298, 304, 305, 313, 322, 323, 324, 333, 350, 355, 358, 358, 363, 365, 368, 371, 373, 375, 377, 379, 428, 431, 433, 476, 479, 482, 486, 492, 498, 503, 506, 517, 522, 525, 525, 536, 552, 556, 556, 597, 604, 610, 610, 843, 843, 844, 844, 867, 869, 869, 871, 917, 921, 923, 923, 998, 1011, 1018, 1018], "q = (1/2, 1/2, 0)": [158, 175, 185, 186, 188, 194, 199, 203, 208, 211, 215, 223, 225, 234, 236, 245, 247, 252, 257, 259, 263, 273, 282, 288, 290, 301, 307, 309, 314, 320, 323, 326, 331, 340, 347, 356, 357, 360, 364, 369, 371, 373, 376, 387, 388, 426, 435, 437, 475, 481, 484, 485, 488, 495, 503, 506, 516, 519, 528, 533, 534, 547, 555, 558, 597, 603, 610, 611, 837, 837, 845, 846, 861, 863, 879, 881, 917, 919, 923, 924, 998, 1011, 1018, 1019]}, "dispersion_cm-1": {"(ζ, 0, 0)": {"ζ = 0": [0, 0, 0, 100, 137, 170, 177, 186, 193, 193, 201, 220, 223, 228, 247, 254, 256, 269, 272, 276, 280, 289, 293, 295, 307, 312, 313, 320, 322, 328, 330, 338, 346, 349, 356, 358, 367, 379, 379, 385, 386, 392, 411, 414, 416, 425, 427, 438, 442, 445, 459, 472, 474, 480, 493, 500, 511, 525, 531, 533, 542, 578, 579, 589, 603, 617, 627, 637, 825, 834, 836, 837, 858, 866, 873, 877, 885, 910, 922, 958, 962, 975, 980, 1064], "ζ = 1/4*": [85, 87, 123, 150, 160, 168, 175, 179, 187, 201, 202, 212, 225, 233, 239, 244, 255, 258, 267, 275, 280, 287, 294, 299, 299, 300, 305, 312, 319, 324, 332, 336, 340, 343, 348, 351, 364, 368, 371, 378, 380, 383, 388, 405, 421, 424, 439, 447, 451, 456, 473, 480, 486, 489, 494, 499, 510, 517, 519, 523, 546, 568, 574, 584, 600, 602, 619, 638, 831, 836, 839, 845, 864, 868, 876, 881, 890, 903, 915, 924, 978, 991, 1014, 1061], "ζ = 1/2": [140, 153, 156, 160, 163, 170, 170, 177, 182, 189, 192, 199, 201, 215, 235, 261, 265, 267, 278, 284, 290, 294, 296, 297, 299, 303, 304, 308, 311, 315, 315, 320, 331, 335, 349, 358, 360, 365, 367, 371, 371, 374, 381, 387, 394, 430, 440, 452, 454, 466, 478, 479, 483, 488, 503, 505, 516, 520, 526, 528, 537, 556, 565, 577, 590, 593, 622, 638, 836, 837, 847, 848, 866, 868, 889, 890, 891, 895, 901, 903, 987, 1005, 1044, 1051]}, "(0, ζ, 0)": {"ζ = 0": [0, 0, 0, 100, 137, 170, 177, 186, 193, 193, 201, 220, 223, 228, 247, 254, 256, 270, 272, 276, 280, 289, 293, 302, 311, 312, 312, 320, 322, 328, 330, 338, 346, 352, 358, 363, 367, 374, 379, 384, 386, 387, 403, 415, 416, 417, 427, 437, 438, 445, 456, 472, 474, 484, 493, 506, 508, 524, 531, 542, 569, 578, 579, 589, 590, 603, 620, 627, 825, 834, 836, 837, 858, 866, 873, 885, 910, 922, 952, 962, 969, 975, 982, 984], "ζ = 1/4*": [65, 68, 112, 135, 148, 156, 175, 186, 190, 203, 217, 223, 228, 235, 241, 244, 257, 264, 271, 276, 282, 288, 295, 299, 302, 306, 309, 314, 327, 334, 338, 340, 351, 354, 358, 362, 367, 370, 379, 383, 389, 390, 397, 402, 404, 428, 436, 437, 442, 450, 455, 464, 468, 478, 487, 499, 502, 527, 533, 544, 571, 580, 584, 590, 593, 604, 618, 622, 827, 833, 837, 838, 856, 861, 863, 871, 929, 938, 957, 961, 967, 973, 981, 984], "ζ = 1/2": [124, 132, 134, 142, 155, 163, 173, 178, 185, 207, 210, 216, 233, 239, 251, 254, 260, 260, 267, 279, 280, 283, 291, 297, 305, 307, 309, 315, 322, 331, 337, 344, 349, 352, 356, 365, 367, 375, 381, 383, 386, 388, 392, 393, 394, 436, 436, 442, 443, 453, 454, 455, 468, 472, 481, 484, 514, 521, 540, 541, 574, 581, 589, 589, 596, 607, 616, 616, 831, 831, 839, 840, 855, 855, 857, 858, 949, 955, 957, 958, 964, 969, 980, 983]}, "(0, 0, ζ)": {"ζ = 0": [0, 0, 0, 100, 137, 170, 177, 186, 193, 193, 201, 220, 223, 228, 247, 254, 256, 270, 274, 277, 281, 289, 294, 298, 308, 312, 315, 320, 322, 328, 330, 338, 346, 350, 358, 364, 367, 379, 381, 385, 386, 396, 410, 412, 416, 425, 427, 438, 438, 445, 463, 472, 480, 481, 491, 501, 511, 514, 528, 542, 565, 578, 579, 589, 590, 603, 620, 627, 825, 834, 837, 839, 858, 866, 877, 885, 910, 922, 944, 959, 962, 970, 975, 988], "ζ = 1/4*": [36, 40, 63, 92, 116, 162, 176, 185, 192, 198, 204, 218, 229, 231, 251, 253, 259, 266, 273, 276, 280, 282, 291, 295, 310, 313, 314, 323, 327, 327, 328, 336, 346, 351, 354, 365, 371, 379, 380, 385, 388, 402, 406, 411, 424, 427, 428, 435, 436, 442, 461, 473, 480, 482, 490, 501, 511, 511, 530, 540, 569, 578, 579, 589, 590, 603, 621, 626, 827, 834, 836, 839, 859, 865, 878, 883, 912, 920, 945, 961, 963, 968, 978, 988], "ζ = 1/2": [67, 70, 77, 82, 116, 126, 174, 179, 193, 203, 209, 229, 231, 240, 240, 256, 262, 265, 267, 271, 276, 278, 296, 296, 305, 314, 321, 323, 326, 327, 328, 333, 348, 349, 352, 366, 374, 378, 381, 388, 391, 393, 406, 424, 424, 426, 432, 432, 435, 437, 459, 473, 480, 483, 490, 501, 509, 510, 533, 538, 575, 575, 580, 588, 591, 604, 623, 623, 830, 831, 836, 839, 862, 862, 880, 880, 916, 917, 947, 962, 963, 967, 980, 988]}}, "density_of_states": {"bin_width_cm-1": 100, "percent_of_modes": [1, 10, 19, 22, 13, 11, 4, 0, 10, 7, 2]}, "mean_frequency_cm-1": 464, "mean_frequency_by_element_cm-1": {"Mg": 324, "Ni": 227, "Si": 594, "O": 508}, "debye_temperature_of_the_mean_frequency_K": 891, "widest_gap_cm-1": 186, "branch_groups": [{"branches": 68, "range_cm-1": [0, 639], "kinetic_energy_percent": {"O": 55, "Mg": 31, "Si": 10}}, {"branches": 4, "range_cm-1": [825, 849], "kinetic_energy_percent": {"O": 90}}, {"branches": 12, "range_cm-1": [855, 1064], "kinetic_energy_percent": {"O": 59, "Si": 40}}], "zero_point_energy_meV_per_atom": 86.3, "vibrational_free_energy_meV_per_atom": {"50 K": 86, "100 K": 86, "200 K": 81, "298 K": 70, "600 K": 4, "1000 K": -136}, "vibrational_entropy_J_per_K_mol_atoms": {"50 K": 0.3, "100 K": 2.0, "200 K": 7.8, "298 K": 13.6, "600 K": 27.4, "1000 K": 39.2}, "isochoric_heat_capacity_J_per_K_mol_atoms": {"50 K": 0.9, "100 K": 4.8, "200 K": 12.3, "298 K": 16.8, "600 K": 22.1, "1000 K": 23.8}, "isochoric_specific_heat_at_298_K_J_per_g_K": 0.786, "mean_on_site_force_constant_N_per_m": {"Mg": 169, "Ni": 213, "Si": 752, "O": 298}, "rms_displacement_along_one_axis_at_298_K_Å": {"Mg": 0.071, "Ni": 0.065, "Si": 0.059, "O": 0.071}, "rms_displacement_along_one_axis_at_0_K_Å": {"Mg": 0.05, "Ni": 0.039, "Si": 0.04, "O": 0.052}, "rms_displacement_by_axis_at_298_K_Å": {"Mg": {"a": 0.07, "b": 0.071, "c": 0.073}, "Ni": {"a": 0.061, "b": 0.063, "c": 0.071}, "Si": {"a": 0.052, "b": 0.061, "c": 0.062}, "O": {"a": 0.066, "b": 0.072, "c": 0.074}}}, "ground_state": {"method": "r²SCAN+U", "program": "dft", "energy_above_hull_meV_per_atom": 0, "magnetic_order": "ferromagnetic", "kind_of_order_is_decided_in_this_method": false}, "notes_on_the_results": {"notes": ["The zone's boundary is listed only where a wave doubles the cell. The softest mode there has 39% of its kinetic energy on O, 22% on Ni, 21% on Mg and 18% on Si, and moves the atoms mostly along b.", "The forces are those of its calculated ferromagnetic order at 0 K.", "The remaining notes are on the crystal's structure and ground state.", "The magnetic order is undecided, since the lowest states are too close to rank with confidence.", "The gap depends on the order: in r²SCAN+U and on the same k-points, another state, with opposed spins and no net moment, has a gap that is 0.09 eV wider."]}, "run_times": {"this_property": ["r²SCAN+U single point, 399 runs (spin-polarised): from 8 s (28 atoms, 32 k-points) to 1.8 min (56 atoms, 16 k-points) on 16 vCPUs, summing to 4.6 h.", "PBEsol+U single point, 2 runs (28 atoms, spin-polarised): 7 s (32 k-points) and 26 s (128 k-points) on 16 vCPUs (Intel Xeon).", "PBEsol+U relaxation (28 atoms, 32 k-points, spin-polarised, 5 steps): 21 s on 16 vCPUs (Intel Xeon).", "PBEsol+U single point with band energies, 2 runs (28 atoms, 128 k-points, spin-polarised): 37 s (bands at 37 k-points) and 62 s (bands at 139 k-points) on 16 vCPUs (Intel Xeon).", "PBEsol+U DFPT permittivity and Born charges with their ground state (28 atoms, 32 k-points, further k-points of its own for the field's response, spin-polarised): 2.2 min on 16 vCPUs (Intel Xeon).", "phonopy, phonon spectrum and thermal properties from given force constants (28 atoms): 41 s on 4 vCPUs (Intel Xeon).", "phonopy, phonon density of states from given force constants (28 atoms): 14 s on 4 vCPUs (Intel Xeon).", "phonopy, phonon dispersion from given force constants (28 atoms): 2 s on 4 vCPUs (Intel Xeon).", "Together these used 75 vCPU-hours."]}}